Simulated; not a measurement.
{"formula": "TlFeO3", "space_group": "Pnma", "property": "Bader charges", "method": {"name": "r²SCAN+U (U = 2.5 eV on Fe), with Bader's analysis of the density", "program": "our DFT code", "known_error": "In our tests on over 100 crystals, our DFT code's and VASP's mean charges of an element differed by 0.01 e in the median, and by about 0.3 e at most, in perchlorates, where our DFT code's match a calculation with all the electrons."}, "notes": ["A Bader charge is not an oxidation state: in a salt it's usually smaller, and in an alloy it also counts how the atoms share the space.", "Our own script averages the atoms' charges, and gives any maximum of the density on a bond between two like atoms of a non-metal or metalloid to those atoms.", "The values leave out spin–orbit coupling.", "The remaining notes are on the crystal's structure and ground state.", "In our tests on oxides, the gap in r²SCAN with a U missed measured ones by 0.5 eV on average, and was about as often too wide as too narrow.", "r²SCAN+U can choose the wrong magnetic order, or give one to a crystal that really has none."], "structure": {"cell": {"a": 5.479, "b": 7.826, "c": 5.338}, "sites": [["Tl", "4c", 0.0504, 0.25, 0.4832], ["Fe", "4a", 0, 0, 0], ["O", "4c", 0.4467, 0.25, 0.6125], ["O", "8d", 0.1986, 0.5608, 0.6955]], "relaxed_in": "r²SCAN+U (U = 2.5 eV on Fe)", "starting_structure": "a measured one from the Crystallography Open Database"}, "values": {"mean_charges_e": {"Tl": 1.62, "Fe": 1.93, "O": -1.18}, "mean_basin_volumes_Å3": {"Tl": 14.9, "Fe": 7.5, "O": 11.6}}, "ground_state": {"method": "r²SCAN+U", "program": "our DFT code", "energy_above_hull_meV_per_atom": 30, "magnetic_order": "antiferromagnetic"}, "run_times": {"this_property": ["Our DFT code, r²SCAN+U single point with Bader charges (20 atoms, 180 k-points, spin-polarised): 89 s on 16 vCPUs (Intel Xeon)."]}}